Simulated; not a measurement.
{"formula": "Ba3Ca2Ag3", "space_group": "Cmcm", "property": "electric field gradients and quadrupole couplings", "method": {"name": "r²SCAN", "program": "dft", "known_error": "In our tests on 74 crystals, 83 quadrupole couplings of various elements lay typically 10% from the measured ones, and within 25% four times in five, though small ones can be far off."}, "notes": ["The gradients are for atoms at rest. Vzz is the tensor's principal value of largest size. A coupling is the size of eQVzz/h, for the isotope's tabulated quadrupole moment Q (Stone, IAEA, INDC(NDS)-0833, 2021). A site's number counts its element's sites in the structure's order."], "caution": "Some of these results are doubtful; see the notes after them.", "structure": {"cell": {"a": 4.756, "b": 14.792, "c": 17.031}, "sites": [["Ba", "4c", 0, 0.1576, 0.25], ["Ba", "8f", 0, 0.445, 0.1205], ["Ca", "8f", 0, 0.2737, 0.578], ["Ag", "4c", 0, 0.8305, 0.25], ["Ag", "8f", 0, 0.0943, 0.0318]], "relaxed_in": "r²SCAN", "starting_structure": "a calculated one from the Alexandria database"}, "values": {"sites": {"Ba1": {"Vzz_1e21_V_per_m2": 1.16, "asymmetry": 0.83, "Vzz_axis": "along b", "isotope": "137Ba", "quadrupole_coupling_size_MHz": 6.63, "highest_NQR_line_MHz": 3.68}, "Ba2": {"Vzz_1e21_V_per_m2": 4.56, "asymmetry": 0.17, "Vzz_axis": "at 47° to its shortest bond (to Ag)", "isotope": "137Ba", "quadrupole_coupling_size_MHz": 26.0, "highest_NQR_line_MHz": 13.1}, "Ca": {"Vzz_1e21_V_per_m2": 0.81, "asymmetry": 0.11, "isotope": "43Ca", "quadrupole_coupling_size_MHz": 0.803, "highest_NQR_line_MHz": 0.172}, "Ag1": {"Vzz_1e21_V_per_m2": 4.03, "asymmetry": 0.34}, "Ag2": {"Vzz_1e21_V_per_m2": -6.71, "asymmetry": 0.03}}}, "ground_state": {"method": "r²SCAN", "program": "dft", "energy_above_hull_meV_per_atom": 23, "magnetic_order": "none"}, "notes_on_the_results": {"notes": ["At Ba1, a coarser mesh of k-points changes the gradient by 6%.", "At Ca, Ag1 and Ag2, a coarser mesh of k-points may change the gradient by up to a quarter, or by 0.04 × 10²¹ V/m² where it is small.", "Where the asymmetry is near 1, Vzz's sign and axis say little.", "The remaining notes are on the crystal's structure and ground state.", "No moments are counted, by the atomic spheres and the net moment, but the run that gives the ground state's energy is spin-polarised, which the real crystal may not be. Its spin density's absolute value adds up to 0.13 μB per atom. Other results here may be for a state without spin."]}, "run_times": {"this_property": ["r²SCAN single point with electric field gradients, 2 runs (16 atoms): 22 s (225 k-points) and 38 s (450 k-points) on 16 vCPUs (AMD EPYC)."]}}